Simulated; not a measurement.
{"formula": "Sr2RhPt3Ge4", "space_group": "P-4m2", "property": "plasma frequency and Fermi velocity", "method": {"name": "r²SCAN", "program": "The DFT code and BoltzTraP2 26.3.1", "known_error": "In our tests on 28 metals, its plasma frequencies missed the measured ones by 13% in the median and were mostly too high, most of all in the magnets Fe and FeSn, at 1.7 and 2.6 times the measured."}, "notes": ["BoltzTraP2 interpolated the bands from 276 irreducible k-points. The sums over the Fermi surface are at 300 K, without spin–orbit coupling. The plasma frequency is Drude's, unscreened. All electrons are taken to have one mean free path λ, which isn't calculated. Correlations that make electrons heavier are left out.", "These are the figures of the magnetic order that is given, and can change much with that order."], "caution": "The crystal's structure or ground state is in some doubt; see the notes after the results.", "structure": {"cell": {"a": 4.328, "c": 10.331}, "sites": [["Sr", "2g", 0, 0.5, 0.2534], ["Rh", "1a", 0, 0, 0], ["Pt", "1b", 0.5, 0.5, 0], ["Pt", "2g", 0, 0.5, 0.6263], ["Ge", "1c", 0.5, 0.5, 0.5], ["Ge", "1d", 0, 0, 0.5], ["Ge", "2g", 0, 0.5, 0.8735]], "relaxed_in": "r²SCAN", "starting_structure": "a calculated one from the Alexandria database"}, "values": {"plasma_frequency_eV": 4.19, "rms_fermi_velocity_1e5_m_per_s": 5.44, "resistivity_times_mean_free_path_1e-16_ohm_m2": 15.9, "lowest_plasma_frequency_eV": 1.76, "highest_plasma_frequency_eV": 4.98, "resistivity_times_mean_free_path_along_best_axis_1e-16_ohm_m2": 11.3, "resistivity_times_mean_free_path_along_worst_axis_1e-16_ohm_m2": 86.4, "spin_polarisation_of_current_percent": 7}, "ground_state": {"method": "r²SCAN", "program": "dft", "energy_above_hull_meV_per_atom": 13, "magnetic_order": "ferromagnetic", "kind_of_order_is_decided_in_this_method": false}, "notes_on_the_results": {"notes": ["The plasma frequency is 4.98 eV in the ab plane and 1.76 along c, with a root mean square of 4.19.", "The resistivity times λ is 11.3 × 10⁻¹⁶ Ω m² in the ab plane and 86.4 along c, with a harmonic mean of 15.9.", "The mean plasma frequency is 3.07 eV for the majority spin and 2.85 eV for the minority spin, which add in squares. In these sums the two spins have 0.25 and 0.19 states per eV and atom, with root-mean-square velocities of 5.31 and 5.59 × 10⁵ m/s. With one relaxation time, the current's spin polarisation is 7%, in favour of the majority spin.", "The remaining notes are on the crystal's structure and ground state.", "The magnetic order is undecided, since the lowest states are too close to rank with confidence. DFT often gives a metal weak moments that the real one lacks, so this one's may not be real."]}, "run_times": {"this_property": ["r²SCAN single point with band energies, 5 runs (10 atoms, 512 k-points, spin-polarised): from 32 s (bands at 115 k-points) to 82 s (bands at 320 k-points) on 16 vCPUs (AMD EPYC), summing to 4.8 min.", "BoltzTraP2, band interpolation and Boltzmann transport, 3 runs (10 atoms): from 5 s (15 bands, 50 irreducible k-points) to 7 s (16 bands, 276 irreducible k-points) on 4 vCPUs (AMD EPYC), summing to 19 s.", "Together these used 77 vCPU-minutes."]}}